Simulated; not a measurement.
{"formula": "Ba12Au6Sn", "space_group": "Im-3", "property": "electric field gradients and quadrupole couplings", "method": {"name": "r²SCAN", "program": "dft", "known_error": "These runs use the DFT code's usual PAW data, as the ground state did."}, "notes": ["The gradients are for atoms at rest. Vzz is the tensor's principal value of largest size. A coupling is the size of eQVzz/h, for the isotope's tabulated quadrupole moment Q (Stone, IAEA, INDC(NDS)-0833, 2021).", "Spin–orbit coupling is left out, which can move the gradients at and beside Au and Sn. In our tests it moved some heavy elements' by next to nothing, and Bi's in Bi₂Se₃ by over half.", "The remaining notes are on the crystal's structure and ground state.", "r²SCAN can give a metal moments that are too large, or that the real one lacks, and can choose the wrong order."], "caution": "Some of these results are doubtful; see the notes after them.", "values": {"sites": {"Ba": {"Vzz_1e21_V_per_m2": 5.16, "asymmetry": 0.93, "isotope": "137Ba", "quadrupole_coupling_size_MHz": 29.4, "highest_NQR_line_MHz": 16.7}, "Au": {"Vzz_1e21_V_per_m2": 22.8, "asymmetry": 0.9, "Vzz_axis": "along ⟨100⟩", "isotope": "197Au", "quadrupole_coupling_size_MHz": 302, "highest_NQR_line_MHz": 170}, "Sn": {"Vzz_1e21_V_per_m2": -0.45, "asymmetry": 0.34}}}, "structure": {"cell": {"a": 11.566}, "sites": [["Ba", "24g", 0, 0.1769, 0.3027], ["Au", "12e", 0.1274, 0, 0.5], ["Sn", "2a", 0, 0, 0]], "relaxed_in": "r²SCAN", "starting_structure": "a calculated one from the Alexandria database"}, "ground_state": {"method": "r²SCAN", "program": "dft", "energy_above_hull_meV_per_atom": 37, "magnetic_order": "ferromagnetic"}, "notes_on_the_results": {"notes": ["The gradient at Au is less sure than the known error says. Those of linear gold(I) were 11 to 38% too small, and those of square-planar gold(III) up to 1.9 mm/s off, most of all where the measured one is near zero.", "At Ba and Sn, a coarser mesh of k-points may change the gradient by up to a quarter, or by 0.04 × 10²¹ V/m² where it is small.", "The gradients are those of the magnetic state, whose order, uneven filling of the orbitals or slight distortion can give a site a gradient or an asymmetry that the structure's symmetry forbids. Where it makes a site's atoms differ, the largest is given. Vzz runs from +20.3 to +22.8 at Au and from +4.82 to +5.16 at Ba. An NQR line leaves out the hyperfine field of that order, which would split it.", "Where the asymmetry is near 1, Vzz's sign and axis say little.", "The remaining notes are on the crystal's structure and ground state.", "In its magnetic order, a distortion shifts atoms by up to 0.02 Å, which is averaged out in the structure that is given."]}, "run_times": {"this_property": ["r²SCAN single point with electric field gradients (19 atoms, 256 k-points, spin-polarised): 19 min on 16 vCPUs (Intel Xeon).", "r²SCAN single point with electric field gradients on a coarser k-mesh as a check (19 atoms, 108 k-points, spin-polarised): 9.7 min on 16 vCPUs (Intel Xeon).", "Together these used 7.6 vCPU-hours."]}}